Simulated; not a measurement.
{"material": "amorphous Fe₄₅Co₂₈B₁₅Zr₁₂", "nominal_atomic_percent": {"B": 15.0, "Co": 28.0, "Fe": 45.0, "Zr": 12.0}, "how_its_cells_were_made": "The learned potential PET-OMat-S 1.0 cooled 4 melts of about 100 atoms (starting temperature 2900 to 3300 K) at 81 to 91 K/ps, with its pressure corrected to DFT's, to 45% of their starting temperature, and then to 300 K in a few ps. VASP, in r²SCAN at one k-point, with collinear spin from a ferromagnetic start, then relaxed each glass's atoms and volume at 0 K. So fast a quench leaves more disorder than a real glass has, and the composition may really crystallise or unmix.", "cell": "Number 4 of 4. One cell's values scatter about the glass's.", "atoms_in_the_cell": {"B": 15, "Co": 29, "Fe": 46, "Zr": 12}, "structure": {"method": "A learned potential's quench, relaxed in r²SCAN by VASP.", "cubic_cell_side_angstrom": 10.651, "positions_angstrom": {"B": [[2.87, 4.35, 8.7], [0.59, 2.12, 2.43], [2.69, 5.24, 1.76], [7.04, 9.62, 0.09], [0.98, 2.7, 0.84], [5.42, 6.76, 10.52], [5.73, 3.24, 4.17], [8.64, 4.03, 3.09], [6.12, 2.7, 9.47], [0.61, 2.13, 7.67], [3.99, 7.9, 10.45], [3.03, 1.8, 3.64], [2.33, 9.87, 5.65], [7.78, 1.63, 6.01], [9.41, 0.87, 9.86]], "Co": [[1.04, 9.4, 2.41], [3.21, 1.08, 5.51], [5.53, 3.85, 6.31], [1.05, 5.86, 5.82], [6.88, 2.44, 7.6], [4.74, 1.59, 10.46], [3.27, 4.87, 6.66], [8.11, 9.83, 4.63], [5.71, 1.48, 5.46], [9.73, 9.38, 0.59], [7.0, 7.78, 3.37], [6.73, 3.96, 2.6], [4.49, 4.69, 2.87], [10.58, 2.53, 9.58], [3.48, 9.07, 1.66], [5.86, 9.87, 3.8], [3.0, 10.23, 7.6], [1.72, 6.22, 8.27], [10.55, 8.01, 9.23], [8.17, 0.64, 0.72], [8.48, 9.56, 9.27], [7.73, 5.53, 6.7], [4.79, 2.14, 2.64], [8.22, 2.76, 9.72], [9.42, 8.48, 2.9], [10.41, 7.22, 1.17], [4.01, 6.61, 1.34], [0.32, 10.44, 8.94], [5.53, 6.11, 7.28]], "Fe": [[7.64, 3.44, 5.06], [9.58, 4.92, 4.78], [7.64, 9.59, 2.12], [9.14, 1.05, 7.84], [0.94, 0.42, 6.69], [10.13, 6.29, 7.47], [2.71, 5.6, 4.04], [2.7, 0.88, 1.56], [9.45, 9.42, 7.07], [6.83, 0.66, 9.38], [0.98, 8.43, 6.91], [3.61, 10.41, 3.57], [6.32, 6.16, 1.76], [1.9, 6.7, 10.61], [4.85, 1.07, 7.88], [4.71, 3.67, 8.42], [5.69, 8.45, 1.12], [7.93, 7.5, 0.24], [7.13, 10.41, 6.82], [0.36, 7.02, 3.92], [6.35, 8.13, 5.95], [8.22, 4.7, 1.01], [6.73, 2.47, 0.82], [2.64, 8.36, 8.88], [1.08, 4.06, 7.94], [1.56, 9.32, 0.11], [3.93, 10.09, 10.06], [5.5, 0.19, 1.45], [9.41, 2.62, 1.3], [0.3, 0.73, 0.71], [4.68, 9.9, 5.87], [8.12, 7.46, 8.11], [1.27, 0.66, 3.99], [3.81, 3.37, 4.78], [9.79, 0.28, 2.82], [8.71, 6.2, 2.82], [2.29, 8.47, 4.22], [1.96, 7.19, 2.26], [2.94, 2.56, 7.18], [1.85, 4.33, 10.52], [2.55, 3.24, 2.27], [4.54, 7.79, 3.54], [9.58, 0.89, 5.41], [0.07, 9.44, 4.82], [9.84, 2.6, 3.86], [3.99, 6.15, 9.09]], "Zr": [[10.07, 5.29, 9.87], [1.22, 3.16, 5.23], [3.51, 7.46, 6.38], [9.29, 3.55, 7.19], [8.9, 7.42, 5.37], [5.73, 8.6, 8.75], [0.31, 4.71, 2.31], [6.06, 5.71, 4.62], [2.37, 1.72, 9.54], [6.9, 5.16, 9.24], [4.55, 4.13, 0.41], [7.43, 1.46, 3.35]]}}, "density": {"method": "The volume that VASP's r²SCAN gave after the learned potential's quench.", "known_error": "Against 31 measured amorphous metals it was 3% high on average, and its root-mean-square error in a change was 9%.", "g_per_cm3": 7.61}}